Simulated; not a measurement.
{"formula": "CePdSb", "space_group": "P6_3/mmc", "property": "magnetic ordering temperature, exchange couplings and magnons", "method": {"name": "r²SCAN fit to collinear orders' energies, with a classical Monte Carlo", "program": "The DFT code and UppASD 6.0.2", "known_error": "Our tests had too few crystals with such spins to give its error."}, "notes": ["These values belong to the calculated collinear order, which may well not be the real one, and another order would have others.", "The couplings are from the energies of collinear orders, with the relaxed crystal held. 15 runs were made, in cells of up to 24 atoms. The k-meshes have 64 to 320 points.", "The Curie–Weiss temperature is much rougher than an ordering temperature, and can have the wrong sign where couplings compete.", "With the same couplings, quantum spins S would have mean-field and Curie–Weiss temperatures (S + 1)/S times as large as these classical ones.", "The remaining notes are on the crystal's structure and ground state.", "r²SCAN leaves the 4f electron of trivalent Ce at the Fermi level, which can make an insulator a metal. A partly filled 4f shell has several states in r²SCAN, and a calculation can end in one that is up to 0.1 eV per atom above the lowest.", "In our tests on intermetallic compounds and pnictides of trivalent Ce, HSE06 closed so narrow a gap in about half, and widened it in most others. So the gap in r²SCAN can be too wide as well as too narrow, and the crystal may be a metal.", "r²SCAN can choose the wrong magnetic order, or give one to a crystal that really has none."], "caution": "Some of these results are doubtful; see the notes after them.", "structure": {"cell": {"a": 4.608, "c": 8.114}, "sites": [["Ce", "2a", 0, 0, 0], ["Pd", "2c", "1/3", "2/3", 0.25], ["Sb", "2d", "1/3", "2/3", 0.75]], "relaxed_in": "r²SCAN", "starting_structure": "a calculated one from the Materials Project"}, "values": {"neel_temperature_K": null}, "measured": ["The measured magnetic order is ferromagnetic, at 4.2 K, by magnetic susceptibility (Malik and Adroja, Physical Review B, 1991).", "A real order can be non-collinear, or repeat over a longer distance than any of the few arrangements that are calculated."], "ground_state": {"method": "r²SCAN", "program": "dft", "energy_above_hull_meV_per_atom": 0, "magnetic_order": "antiferromagnetic", "kind_of_order_is_decided_in_this_method": false}, "notes_on_the_results": {"notes": ["The fit is too poor for any of the figures below to be given as a value. Such a misfit comes from couplings of more than two spins, from orbitals that are filled differently in different orders, or from longer couplings than could be fitted.", "They are fitted to E = −Σ J e·e over pairs of unit vectors, so a positive J favours parallel spins. There are 5 couplings, out to 8.1 Å, which take in those of longer bonds. Of the couplings, 3 are too small to tell from none, and taken as none. The fit misses the energies by 0.28 meV per spin, where those energies span 3.4 meV per spin. The spins are Ce 1.0 μB, by the orders' net moments. In this method it is a metal, whose couplings can reach much further than these cells show, so the fit is rougher than an insulator's. Spin–orbit coupling is left out, and the functional describes the f moments of Ce badly, so what follows may be far from the truth.", "The chief couplings in meV, each with the first atom's number of such neighbours and how their spins lie: Ce–Ce +1.48 (2 at 4.06 Å, parallel), −0.07 (12 at 6.14 Å, 67% opposed).", "All of one atom's couplings add up to: Ce +3.25 meV. In such a sum each counts as positive where it favours this order. In the model, parallel spins lie 0.59 meV per spin above this order, with the structure held.", "Cooled in UppASD, the model ends in a spiral or canted state, 0.07 meV per spin below this order. That gain is 4.3% of the cooled state's energy. In that state the Ce–Ce pairs at 6.14 Å that are parallel in this order have a mean cosine of −0.50, and the Ce–Ce pairs at 6.14 Å that are opposed in this order have a mean cosine of −0.50. The gain is under twice what the fit misses its own energies by, so it doesn't show which state is really lower.", "In a classical Monte Carlo (UppASD) the cooled state orders at 5.1 K, against 13 K in mean field. That state isn't the collinear order that was calculated. Moments this small change their size as they turn, which the model leaves out, so the temperatures may be wrong by a factor of two or more. The Curie–Weiss temperature is +8.0 K.", "The remaining notes are on the crystal's structure and ground state.", "The magnetic order is undecided, since the lowest states are too close to rank with confidence."]}, "run_times": {"this_property": ["r²SCAN single point, 7 runs (spin-polarised): from 48 s (6 atoms, 320 k-points) to 3.5 min (12 atoms, 128 k-points) on 4 vCPUs (AMD EPYC), summing to 16 min.", "r²SCAN single point, 8 runs (spin-polarised): from 72 s (12 atoms, 135 k-points) to 3.8 min (24 atoms, 64 k-points) on 16 vCPUs (AMD EPYC), summing to 21 min.", "UppASD, classical Heisenberg Monte Carlo temperature scan with the model's ground state (4 spins and 28 couplings per cell, supercells of some thousands of spins): 27 s on 16 vCPUs (AMD EPYC).", "Together these used 6.7 vCPU-hours."]}}